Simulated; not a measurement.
{"formula": "Li3Au5", "space_group": "Cmmm", "property": "Bader charges", "method": {"name": "r²SCAN, with Bader's analysis of the density", "program": "our DFT code", "known_error": "In our tests on over 100 crystals, our DFT code's and VASP's mean charges of an element differed by 0.01 e in the median, and by about 0.3 e at most, in perchlorates, where our DFT code's match a calculation with all the electrons."}, "notes": ["Sites are numbered by element in the order of the structure's list, and are given only where an element's atoms differ by 0.05 e or more.", "A Bader charge is not an oxidation state: in a salt it's usually smaller, and in an alloy it also counts how the atoms share the space.", "Our own script averages the atoms' charges, and gives any maximum of the density on a bond between two like atoms of a non-metal or metalloid to those atoms.", "Electrons between the atoms, as in an electride, count as an atom's unless the density has a maximum there.", "The values leave out spin–orbit coupling."], "structure": {"cell": {"a": 7.407, "b": 8.158, "c": 4.15}, "sites": [["Li", "2a", 0, 0, 0], ["Li", "4j", 0, 0.2724, 0.5], ["Au", "2b", 0.5, 0, 0], ["Au", "4e", 0.25, 0.25, 0], ["Au", "4h", 0.2155, 0, 0.5]], "relaxed_in": "r²SCAN", "starting_structure": "a calculated one from the Open Quantum Materials Database"}, "values": {"mean_charges_e": {"Li": 0.87, "Au": -0.52}, "charges_of_unlike_sites_e": {"Au1": -0.35, "Au2": -0.53, "Au3": -0.6}, "mean_basin_volumes_Å3": {"Li": 3.2, "Au": 23.1}}, "ground_state": {"method": "r²SCAN", "program": "our DFT code", "energy_above_hull_meV_per_atom": 0, "magnetic_order": "none"}, "run_times": {"this_property": ["Our DFT code, r²SCAN single point with Bader charges (8 atoms, 686 k-points): 29 s on 4 vCPUs (Intel Xeon)."]}}